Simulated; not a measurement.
{"material": "amorphous Ge₃₀Te₃₈Se₃₂", "nominal_atomic_percent": {"Ge": 30.0, "Se": 32.0, "Te": 38.0}, "how_its_cells_were_made": "A learned potential (a NEP) cooled 6 melts of about 100 atoms (starting temperature 1200 K) at 0.7 K/ps, under 0.3 GPa, and another, PET-MAD, annealed them. VASP, in r²SCAN+rVV10 without spin, then relaxed each glass's atoms and volume at 0 K. The melts were cooled under a load, which was chosen to bring six trial glasses near their measured densities. So fast a quench leaves more disorder than a real glass has, and the composition may really crystallise or unmix.", "cells": 6, "density": {"method": "The volume that VASP's r²SCAN+rVV10 gave after the learned potential's quench.", "known_error": "It was about 4% under the measured density in 32 chalcogenide glasses and films.", "g_per_cm3": 4.88}, "thermal_conductivity": {"method": "Calculated by the harmonic theory of Allen and Feldman, in r²SCAN+rVV10 without spin, by our plane-wave PAW DFT code. That relaxed each cell's atoms again at its volume, to 0.003 eV/Å, and found its force constants by perturbation theory, at 300 eV and Γ. They were interpolated to 4×4×4 wavevectors, with the long-ranged forces of the Born charges. A mode's diffusivity sums its couplings to the others by the heat flux, and we gave that sum's delta function a Gaussian's standard deviation of 0.33 to 0.34 meV, which is four spacings of the lower half of the modes. The modes have Bose–Einstein statistics, and the structure is frozen at every temperature. Anharmonicity, the long free paths of sound waves, any electrons' heat and a film's interfaces are left out.", "known_error": "It usually reads low, and it failed its check on changes. For about 35 chalcogenide glasses and films at room temperature, it gave a median of about 0.75 of the measured value, and 0.6 to 1.15 for eight in ten. Most bulk selenides read about 0.7, as did Ge₂Sb₂Te₅, the best-measured film, while one laboratory's films and two Te-rich glasses mostly read high. It followed the changes among bulk Ge–Ga–Se glasses, but among like tellurides it did worse than assuming none. Other temperatures are unchecked, and many such glasses soften or crystallise below 600 K.", "numerical_tests": "In tests on about ten chalcogenide cells, another k-point moved the value at 300 K by up to 4%, and the recommended 500 eV by about 1% at most. Leaving out the Born charges' forces lowered it by 2 to 6%. VASP's force constants, with our own sum, gave 7% more in one cell. Twice the atoms moved GeSe₂'s by −1 ± 3%.", "cautions": ["Some of these results are doubtful; see the notes after them."], "at_300_k_w_per_m_k": 0.132, "its_standard_error_over_the_cells": 0.003, "by_cell_at_300_k_w_per_m_k": {"1": 0.12, "2": 0.133, "3": 0.127, "4": 0.142, "5": 0.138, "6": 0.134}, "thermal_diffusivity_at_300_k_mm2_per_s": 0.108, "by_temperature_w_per_m_k": {"100 K": 0.122, "150 K": 0.128, "200 K": 0.13, "250 K": 0.132, "300 K": 0.132, "400 K": 0.133, "500 K": 0.133, "600 K": 0.133}, "notes_on_the_results": {"cautions": ["In cells 5 and 6, some interpolated modes away from Γ are imaginary, and are left out.", "In cell 6, halving or doubling the Gaussian changes the value at 300 K by 10%.", "In cell 6, halving or doubling the Gaussian changes the value at 100 K by 11%."]}}, "minimum_thermal_conductivity": {"method": "Cahill and Pohl's formula, for comparison, with the speeds of sound from Voigt's averages of VASP's r²SCAN+rVV10 elastic constants. For those a learned potential proposed how the ions follow a strain.", "known_error": "It reads high. For about 35 chalcogenides, the value at 300 K was a median 1.3 times the measured one, and 1.1 to 2.1 for eight in ten. Such cells' Young's moduli average about 14% under the measured ones, so the speeds are probably a little low.", "longitudinal_and_transverse_speeds_km_per_s": [2.22, 1.21], "at_300_k_w_per_m_k": 0.25, "at_high_temperature_w_per_m_k": 0.25}, "thermodynamics": {"method": "Our harmonic sums over the same r²SCAN+rVV10 modes of our DFT code, at constant volume.", "known_error": "They weren't checked against measurements. They leave out anharmonicity, expansion, the glass transition and the configurational entropy.", "heat_capacity_j_per_g_k": {"100 K": 0.192, "150 K": 0.223, "200 K": 0.238, "250 K": 0.245, "300 K": 0.25, "400 K": 0.255, "500 K": 0.257, "600 K": 0.258}, "vibrational_entropy_at_300_k_j_per_k_and_mole_of_atoms": 43.9, "zero_point_energy_mev_per_atom": 24.0}, "vibrations": {"method": "Our sums over the same harmonic r²SCAN+rVV10 modes and Allen–Feldman diffusivities of our DFT code, with the cells pooled. A participation ratio is 1 where all atoms share a mode's energy equally.", "known_error": "They weren't checked against measurements. In four cells of various glasses, VASP's wavenumbers agreed within about 5 cm⁻¹ (root mean square). So small a cell describes the lowest band poorly, and overstates a localised mode's participation ratio.", "columns": ["per cent of the modes", "their mean diffusivity in mm²/s", "per cent of the conductivity at 300 K", "their mean participation ratio at Γ", "per cent of the infrared intensity at Γ, by the Born charges of every cell"], "by_wavenumber_per_cm": {"0 to 20": [2.8, 0.47, 12.8, 0.36, 0.4], "20 to 40": [10.0, 0.27, 25.9, 0.43, 1.6], "40 to 60": [12.6, 0.193, 23.2, 0.43, 3.1], "60 to 80": [13.4, 0.141, 17.9, 0.44, 4.8], "80 to 100": [10.9, 0.095, 9.9, 0.39, 5.8], "100 to 120": [6.1, 0.046, 2.6, 0.26, 3.9], "120 to 140": [4.0, 0.026, 1.0, 0.15, 4.0], "140 to 160": [5.5, 0.022, 1.1, 0.14, 6.2], "160 to 180": [5.8, 0.018, 1.0, 0.12, 5.1], "180 to 200": [4.1, 0.013, 0.5, 0.09, 6.4], "200 to 220": [4.5, 0.016, 0.6, 0.09, 8.8], "220 to 240": [5.7, 0.02, 1.0, 0.11, 14.6], "240 to 260": [5.1, 0.031, 1.3, 0.14, 17.3], "260 to 280": [4.2, 0.019, 0.6, 0.1, 8.6], "280 to 300": [4.4, 0.012, 0.4, 0.08, 7.7], "300 to 320": [1.2, 0.004, 0.0, 0.05, 1.7]}}, "dielectric_response": {"method": "Perturbation theory in r²SCAN+rVV10 by our DFT code, on one shifted k-point, with the ions' part from the harmonic modes at Γ. One soft mode can dominate that part in a cell, so these are medians over every cell.", "known_error": "These weren't checked against measurements, and defect levels in a quenched cell's gap can inflate them. In 99 chalcogenide cells the electronic constant was a median 6% above that of a method in VASP, and the static one 9%. In every cell, the program warned that the k-points may be too few for this response.", "electronic_dielectric_constant": 10.6, "static_dielectric_constant": 17.5, "mean_born_charges_e": {"Ge": 2.27, "Se": -1.54, "Te": -0.48}}, "run_times": ["r²SCAN+rVV10 relaxation, perturbation theory with a field and Allen–Feldman sums in our DFT code, 6 runs (100 atoms): 1,257 to 3,089 s each on 16 vCPUs (AMD EPYC)."]}